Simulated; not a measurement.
{"property": "capture of carriers at a defect's level", "host": "wurtzite GaN", "formula": "GaN", "space_group": "P6_3mc", "defect": "Cd on a site of Ga next to Mn on a site of Ga", "symbol": "Cd_Ga–Mn_Ga", "level": "(-1/-2)", "series": ["Capture at the levels of Cd_Ga–Mn_Ga in wurtzite GaN", "Capture at the (-1/-2) level of Cd_Ga in wurtzite GaN, alone and with a neighbouring defect", "Capture at the (-1/-2) level of Mn_Ga in wurtzite GaN, alone and with a neighbouring defect"], "method": "Every value is calculated by DFT, and not measured, in our plane-wave PAW DFT code. Each is under its method's name: the screened hybrid HSE06; DD-r²SCAN, which is r²SCAN with a share of 1/ε∞ = 0.184 of unscreened exact exchange; the middle-range hybrid HISS; or plain r²SCAN, whose gap is too narrow. The cell has 156 sites, on r²SCAN's lattice, with one mean-value k-point and smooth cutoffs centred on 480 eV (HSE06 and HISS) and 510 eV (DD-r²SCAN and r²SCAN). Each charge's start came from a search of many sites, shapes and spins in r²SCAN and HSE06, on an earlier build. HSE06 relaxed those starts. To find two states that a downhill path joins, one charge's structure is then given the other charge and relaxed. Each method relaxed both states at those spins, and followed each along the line through the minima, with closed shells kept unpolarised. Lower electronic states were searched for at both minima's structures, and not at the other points. The points take a looser SCF tolerance than the default, which moved a test's energy by under 0.2 meV. Where the carrier leaves its orbital on the defect, the difference of the two curves is extended as a straight line. Levels have Kumagai and Oba's correction (Phys. Rev. B 89, 195205), and count from that method's own band edges. The ions beyond the cell are added, as a second vibration that a point charge displaces, to the relaxation energies, Huang–Rhys factors, light, barriers and cross-sections. Cross-sections follow Alkauskas, Yan and Van de Walle (Phys. Rev. B 90, 075202), on each method's anharmonic curves. All take HSE06's electron–phonon coupling with the bands within 26 meV of the edge, uncorrected for the cell's charge, and a point charge's Sommerfeld factor at HSE06's harmonic mean mass. That analysis is by our own code. There is no spin–orbit coupling, dispersion term, vibrational entropy or narrowing of the gap by vibrations.", "lab_check": {"result": "This kind missed most of the marks that were set before it was compared with measurements. Only its levels passed. The figures are HSE06's, mostly for Si, Ge and GaN, and no gate oxide or silicon nitride was checked.", "levels": "Passed in HSE06 and DD-r²SCAN, and missed in the other two. 55 of 57 were found, and missed by 0.13 eV on average (10% of the gap), and by up to 0.67. DD-r²SCAN's missed by 0.13, HISS's by 0.18 and r²SCAN's by 0.28. Differences within a host missed by 0.14 eV, which is 90% of their mean size, though those over 0.2 eV had the right sign in 93% of pairs. The only three in oxides (Ga₂O₃ and ZnO) were all about 0.4 eV too shallow (34 to 71% of their depth). HSE06's gaps of GaN and AlN are 8% too narrow, and the other hybrids' 5 to 16% too wide. Oxides' gaps may be further off.", "relaxation_energies": "Missed. 20 were too large by 0.17 eV on average (53% of the measured mean), as an offset and not a factor, and the other hybrids' were larger still. In GaN about 0.07 eV of that comes from how the measured ones are defined. Changes within a host were good to 28%, and those over 0.1 eV had the right sign in 96% of pairs. Ten phonon energies were 37% too low, largely as they leave out the ions beyond the cell.", "light": "Missed. All 16 energies were too low, by 0.45 eV on average (17%; DD-r²SCAN's missed by 12% and HISS's by 11%) and by up to 1.3 in ZnO, though changes over 0.2 eV within a host all had the right sign. Ten widths in GaN were within 11% on average, but their order was unreliable.", "cross_sections": "Missed badly. 30 of 44 got a value. The 16 that release under three times their relaxation energy were off by a median factor of 10, and by up to 10⁵. The other 14 were off by a median factor of about 6,000, and by up to 10¹⁰ or more, nearly all too low, as were all 7 at attractive centres.", "barriers": "Missed. The cross-sections' own had a value for only 11, which missed by 0.02 eV on average, or as much as their size. Of the 16 classical barriers on the curves, 8 were under 0.1 eV, and the rest were 0.12 to 2.3 eV. So a high barrier or a small cross-section here doesn't show that the real capture is slow."}, "known_error": "A random sample, of 69 levels of 25 defects, was repeated in HSE06 in a cell about twice as large, at one k-point. In gaps over 2 eV the levels moved by 0.3% of the gap on average, the relaxation energies by 1.5% of their mean and the barriers by 5% of theirs. In narrower gaps those were 1.3%, 7% and 27%, the last mostly in a few cases. Cross-sections typically moved under twofold, but at worst by over 10⁵ (in Ge). By the later, fuller set of those repeats, about one in nine distances between the minima, and one in seven Huang–Rhys factors, moved by 10% or more. Searching 26 crossings in all coordinates changed their barriers by about 20% of their mean, and lowered 5 by over 0.1 eV. In a small cell, VASP's HSE06 repeated 172 sums of the two relaxation energies to 0.3% of their mean in the wider gaps, and to 0.5% in the narrower. In one more it ended in another electronic state, and was 55% higher. A barrier that rests on an extended curve is rough. Searching 61 defects again, with three times the random moves, found a lower state at 7 of their 183 stable charges (4%).", "definitions": "Q is the mass-weighted distance along the straight line from the higher charge's minimum (x = 0) to the lower's (x = 1). A charge's relaxation energy is its energy at the other's structure above its own minimum. Its phonon energy is from the cell's curvature along Q about that minimum, and its Huang–Rhys factor counts the phonons in its relaxation. A barrier on the curves is the least classical energy at which the two states meet, with the carrier at its band's edge. Tunnelling or a crossing off the line can make a real activation energy far lower, and a repulsive centre's field adds to it. Marcus's is (released − λ)²/4λ, for the mean relaxation energy λ, where the two are within twofold. A capture is inverted if it releases more than the final charge's relaxation energy. Light's energies are vertical ones, between the level and that band's edge. They're given where they lie in the gap and both charges keep the carrier on the defect, and don't show that it glows. A width is at half height, for a Gaussian. It takes one vibration along the line for all those in the cell, and so is narrower than they would give wherever soft and stiff ones both take part. A cross-section is for direct capture by many phonons alone, into one final structure, and is the coefficient over √(3kT/m), with the density-of-states mass. It leaves out capture through excited or hydrogen-like states, other vibrations, Auger capture and light, so a real one can be far larger. The carrier is taken to be in its band, though many oxides trap holes by themselves. A host's atom between the sites, with an empty site beside it, has sometimes just swung aside by about 1 Å, with its bonds whole. A small v is a vacancy.", "notes_with_values_in_HSE06_unless_they_name_another_method": ["Some of these results are doubtful; see the notes after them."], "band_gap_eV": {"HSE06": 3.21, "DD-r²SCAN": 3.69, "HISS": 4.06, "r²SCAN": 2.36}, "level_above_valence_band_eV": {"HSE06": 2.38, "DD-r²SCAN": 2.53, "HISS": 2.47, "r²SCAN": 2.16}, "distance_between_the_minima_u½Å": {"HSE06": 1.24, "DD-r²SCAN": 1.22, "HISS": 1.24, "r²SCAN": 1.18}, "longest_move_of_an_atom_Å": {"HSE06": 0.13, "DD-r²SCAN": 0.13, "HISS": 0.13, "r²SCAN": 0.12}, "part_of_each_relaxation_energy_from_ions_beyond_the_cell_eV": 0.14, "states": [{"charge": -1, "net_spin_μB": 4, "structure_in_HSE06": "One Cd lies on a 4-fold site of Ga, with 4 N at 2.17 to 2.21 Å. One Mn lies on a 4-fold site of Ga, with 4 N at 1.87 to 2.04 Å. Those two atoms are 3.13 Å apart.", "relaxation_energy_eV": {"HSE06": 0.65, "DD-r²SCAN": 0.64, "HISS": 0.7, "r²SCAN": 0.58}, "phonon_energy_meV": {"HSE06": 57, "DD-r²SCAN": 57, "HISS": 61, "r²SCAN": 55}, "Huang_Rhys_factor": {"HSE06": 10.0, "DD-r²SCAN": 10.0, "HISS": 11.0, "r²SCAN": 9.5}}, {"charge": -2, "net_spin_μB": 5, "structure_in_HSE06": "One Cd lies on a 4-fold site of Ga, with 4 N at 2.15 to 2.19 Å. One Mn lies on a 4-fold site of Ga, with 4 N at 2.02 to 2.09 Å. Those two atoms are 3.16 Å apart.", "relaxation_energy_eV": {"HSE06": 0.72, "DD-r²SCAN": 0.72, "HISS": 0.81, "r²SCAN": 0.61}, "phonon_energy_meV": {"HSE06": 54, "DD-r²SCAN": 54, "HISS": 57, "r²SCAN": 51}, "Huang_Rhys_factor": {"HSE06": 12.0, "DD-r²SCAN": 12.0, "HISS": 13.0, "r²SCAN": 11.0}}], "electron_capture": {"reaction": "Cd_Ga–Mn_Ga(-1) + e⁻ → Cd_Ga–Mn_Ga(-2)", "centre": "repulsive", "energy_released_eV": {"HSE06": 0.84, "DD-r²SCAN": 1.16, "HISS": 1.58, "r²SCAN": 0.21}, "barrier_on_the_curves_eV": {"HSE06": 0.0, "DD-r²SCAN": 0.06, "r²SCAN": 0.07}, "Marcus's_barrier_eV": {"HSE06": 0.01, "DD-r²SCAN": 0.09, "HISS": 0.23, "r²SCAN": 0.06}, "emitted_light_eV": {"HSE06": 0.12, "DD-r²SCAN": 0.44, "HISS": 0.77}, "its_width_at_0_K_eV": {"HISS": 0.56}, "absorbed_light_that_frees_the_carrier_eV": {"HSE06": 1.49, "DD-r²SCAN": 1.8, "HISS": 2.28, "r²SCAN": 0.78}, "direct_multiphonon_cross_section_at_300_K_cm²": {"HSE06": 2.8e-18, "DD-r²SCAN": 8.3e-19, "HISS": 1e-19, "r²SCAN": 2.4e-19}, "its_range_among_the_hybrids_in_decades": 1.4, "in_HSE06": {"coupling_eV_per_u½Å": 0.0072, "coupling_taken_at": "Cd_Ga–Mn_Ga(-2)", "Sommerfeld_factor_at_300_K": 0.034, "coefficient_at_300_K_cm³_per_s": 7.2e-11, "cross_section_cm²": {"150 K": 1.1e-18, "450 K": 3.8e-18}, "its_activation_energy_near_300_K_eV": 0.03}}, "hole_capture": {"reaction": "Cd_Ga–Mn_Ga(-2) + h⁺ → Cd_Ga–Mn_Ga(-1)", "centre": "attractive", "energy_released_eV": {"HSE06": 2.38, "DD-r²SCAN": 2.53, "HISS": 2.47, "r²SCAN": 2.16}, "barrier_rests_on_an_extended_curve_in": "HSE06, HISS and r²SCAN", "barrier_on_the_curves_eV": {"DD-r²SCAN": "not found, as too few points count"}, "Marcus's_barrier_eV": {"HSE06": 1.04, "DD-r²SCAN": 1.25, "HISS": 0.98, "r²SCAN": 1.03}, "emitted_light_eV": {"HSE06": 1.72, "DD-r²SCAN": 1.89, "HISS": 1.78, "r²SCAN": 1.58}, "its_width_at_0_K_eV": {"HSE06": 0.44, "DD-r²SCAN": 0.44, "HISS": 0.45, "r²SCAN": 0.42}, "absorbed_light_that_frees_the_carrier_eV": {"HSE06": 3.1, "DD-r²SCAN": 3.25, "HISS": 3.28}, "doubts_on_the_cross_section": "In HSE06 the capture releases over three times its relaxation energy, where one vibration gives far too little, and other routes usually take over. An attractive centre often captures much faster through its hydrogen-like states.", "direct_multiphonon_cross_section_at_300_K_cm²": {"HSE06": 2.9e-23, "HISS": 8.8e-24, "r²SCAN": 3.4e-22}, "its_range_among_the_hybrids_in_decades": 0.5, "in_HSE06": {"coupling_eV_per_u½Å": 0.046, "coupling_taken_at": "Cd_Ga–Mn_Ga(-1)", "Sommerfeld_factor_at_300_K": 23.0, "coefficient_at_300_K_cm³_per_s": 2.9e-16, "cross_section_cm²": {"150 K": 1.6e-23, "450 K": 1.3e-22}, "its_activation_energy_near_300_K_eV": 0.06}}, "agreement_between_methods": {"the_level_lies": {"in the gap's upper half": "HSE06, DD-r²SCAN, HISS and r²SCAN"}, "the_lower_barrier_on_the_curves_is": {"the electron's": "HSE06, HISS and r²SCAN"}, "the_electron's_capture_is": {"inverted": "HSE06, DD-r²SCAN and HISS", "not inverted": "r²SCAN"}, "the_hole's_capture_is": {"inverted": "HSE06, DD-r²SCAN, HISS and r²SCAN"}, "range_of_λ_among_the_hybrids_as_percent_of_its_mean": 10}, "atoms_in_HSE06": {"orbital_that_takes_the_carrier": "By Löwdin's projections at x = 0.5 and one k-point, which can make like atoms differ, it has 42% on Mn1 (mostly d), 23% on N1 (mostly p) and 16% on N2 (mostly p), and 2% on the half of the atoms that is furthest from the defect.", "bonds_and_near_distances_that_change_most_Å_from_-1_to_-2": ["N2–Mn1 1.938 → 2.088", "N1–Mn1 1.870 → 2.019", "N1–Cd1 2.207 → 2.148", "Ga1–N2 1.952 → 1.895", "Ga2–N2 1.954 → 1.897", "N1–Ga3 1.908 → 1.856"], "columns": "atom | place at x = 0, in Å from the defect's middle | move to x = 1, in Å | moments at x = 0 and 1, in μB | Bader charges likewise", "nearest_atoms": ["Cd1 | 0.00 -0.89 -1.29 | 0.00 -0.01 -0.01 | 0.00 0.02 | 1.00 0.99", "Mn1 | 0.00 0.89 1.29 | 0.00 0.06 -0.03 | 3.66 4.39 | 1.55 1.32", "N1 | 0.00 -0.95 0.91 | 0.00 -0.08 -0.08 | -0.02 0.08 | -1.55 -1.68", "N5 | 0.00 1.15 -2.05 | 0.00 0.01 -0.01 | 0.00 0.01 | -1.66 -1.66", "N6 | -1.76 -1.93 -2.04 | -0.02 -0.01 -0.02 | 0.00 0.00 | -1.66 -1.66", "N7 | 1.76 -1.93 -2.04 | 0.02 -0.01 -0.02 | 0.00 0.00 | -1.66 -1.66", "Ga1 | 1.60 1.82 3.83 | -0.01 0.00 0.03 | 0.01 0.02 | 1.68 1.68", "Ga2 | -1.60 1.83 3.83 | 0.01 0.00 0.02 | 0.01 0.02 | 1.68 1.68", "Ga3 | -1.63 -1.86 1.30 | 0.03 0.00 -0.02 | 0.02 0.02 | 1.69 1.68"]}, "curves_in_HSE06": {"columns": "x | Q in u½Å | the cell's energy in eV above its own minimum, of Cd_Ga–Mn_Ga(-1) | of Cd_Ga–Mn_Ga(-2). Brackets mark a point that the curve leaves out, as one charge's electrons are changing their state there or before it, and a dash one that wasn't obtained.", "points": ["-1.81 | -2.24 | 2.629 | –", "-1.38 | -1.71 | 1.427 | (3.354)", "-0.95 | -1.17 | 0.627 | 2.368", "-0.50 | -0.62 | 0.161 | 1.353", "0.00 | 0.00 | 0.000 | 0.576", "0.25 | 0.31 | 0.036 | 0.316", "0.50 | 0.62 | 0.138 | 0.137", "0.75 | 0.93 | 0.299 | 0.034", "1.00 | 1.24 | 0.509 | 0.000", "1.51 | 1.87 | 1.061 | 0.129", "2.10 | 2.60 | 1.871 | 0.581", "2.74 | 3.39 | (2.899) | 1.379", "3.44 | 4.26 | – | 2.578"]}, "host_crystal": {"primitive_cell_Å": ["3.1839 0.0000 0.0000", "-1.5920 2.7574 0.0000", "0.0000 0.0000 5.1846"], "supercell_matrix": [[3, -1, 1], [-2, -3, 2], [1, -2, -2]], "nearest_image_Å": 12.6, "means_over_directions_in_r²SCAN": {"optical_permittivity": 5.43, "static_permittivity": 9.95, "mean_longitudinal_optical_phonon_meV": 91}, "masses_of_one_band_and_valley_in_HSE06": {"electron": {"density_of_states": 0.2, "harmonic_mean": 0.2}, "hole": {"density_of_states": 1.4, "harmonic_mean": 0.51}}}, "notes_on_the_results": {"notes_with_values_in_HSE06_unless_they_name_another_method": ["This Cd_Ga–Mn_Ga(-1) lies 0.04 eV above the lowest that was found at that charge. The level between the two charges' lowest states is at 2.41 eV from the valence band's edge.", "In the search for starts this pair at -2 lay above its separated parts at every Fermi level, so there it isn't bound, and would last only while they can't move."]}, "run_times": ["HSE06 relaxation and search for lower electronic states in our DFT code, 3 runs (156 atoms): 27 to 40 s each on one H100.", "HSE06 in our DFT code: both charges' relaxations, the points of both curves, and the searches for lower electronic states (156 atoms): 229 s on one H100.", "HSE06 relaxation of the perfect supercell, and band edges in the primitive cell, in our DFT code (156 atoms): 19 s on one H200.", "HSE06 electron–phonon couplings with the band edges in our DFT code (156 atoms): 160 s on one H100.", "DD-r²SCAN in our DFT code: both charges' relaxations, the points of both curves, and the searches for lower electronic states (156 atoms): 289 s on one H100.", "DD-r²SCAN relaxation of the perfect supercell, and band edges in the primitive cell, in our DFT code (156 atoms): 17 s on one H200.", "HISS in our DFT code: both charges' relaxations, the points of both curves, and the searches for lower electronic states (156 atoms): 419 s on one H100.", "HISS relaxation of the perfect supercell, and band edges in the primitive cell, in our DFT code (156 atoms): 28 s on one H200.", "r²SCAN in our DFT code: both charges' relaxations, the points of both curves, and the searches for lower electronic states (156 atoms): 1,194 s on 32 vCPUs (AMD EPYC 9755).", "r²SCAN relaxation of the perfect supercell, and band edges in the primitive cell, in our DFT code (156 atoms): 12 s on one H200."]}